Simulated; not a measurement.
{"material": "amorphous W₆₁Co₃₉", "nominal_atomic_percent": {"Co": 39.0, "W": 61.0}, "how_its_cells_were_made": "The learned potential PET-OMat-S 1.0 cooled 6 melts of about 100 atoms (starting temperature 2500 to 2700 K) at 20 to 21 K/ps, with its pressure corrected to DFT's, to 45% of their starting temperature, and then to 300 K in a few ps. VASP, in r²SCAN at one k-point, with collinear spin from a ferromagnetic start, then relaxed each glass's atoms and volume at 0 K. So fast a quench leaves more disorder than a real glass has, and the composition may really crystallise or unmix.", "cell": "Number 1 of 6. One cell's values scatter about the glass's.", "atoms_in_the_cell": {"Co": 38, "W": 60}, "structure": {"method": "A learned potential's quench, relaxed in r²SCAN by VASP.", "cubic_cell_side_angstrom": 11.116, "positions_angstrom": {"Co": [[3.29, 10.5, 6.18], [7.26, 2.74, 2.65], [8.87, 6.51, 7.81], [2.45, 2.4, 0.3], [9.14, 1.31, 9.61], [0.85, 3.16, 3.45], [6.54, 10.94, 6.48], [2.24, 0.77, 9.73], [10.54, 6.95, 9.4], [4.32, 7.1, 1.7], [9.0, 0.35, 5.65], [0.87, 1.4, 1.92], [1.94, 9.98, 8.23], [8.11, 4.36, 0.84], [7.53, 10.9, 10.53], [10.98, 0.89, 4.15], [4.08, 9.52, 2.02], [6.14, 8.74, 2.84], [4.05, 5.25, 3.57], [4.79, 3.54, 7.32], [1.73, 4.19, 9.78], [3.33, 7.43, 10.55], [10.46, 4.54, 10.59], [0.96, 10.75, 0.24], [6.89, 1.29, 4.53], [5.04, 0.38, 10.63], [0.97, 3.98, 1.13], [7.41, 6.47, 5.78], [2.92, 3.22, 2.47], [0.11, 0.26, 8.76], [8.73, 0.74, 2.89], [9.8, 0.79, 0.71], [2.45, 4.4, 7.42], [1.07, 8.68, 10.05], [2.03, 6.01, 5.33], [9.98, 10.14, 10.27], [1.91, 10.07, 3.81], [4.11, 0.26, 8.23]], "W": [[0.16, 2.23, 10.4], [0.64, 3.45, 5.84], [4.49, 6.02, 6.21], [9.18, 2.6, 4.48], [8.63, 10.82, 8.05], [8.24, 8.68, 6.6], [5.82, 9.12, 0.34], [4.91, 2.27, 3.44], [3.34, 9.84, 10.44], [6.07, 4.03, 10.09], [4.02, 5.59, 8.87], [3.53, 4.79, 0.41], [10.69, 6.84, 6.1], [7.45, 7.04, 1.37], [10.78, 10.26, 2.39], [4.97, 2.44, 0.77], [6.33, 1.59, 8.9], [5.74, 6.58, 10.62], [3.46, 7.9, 3.98], [1.99, 5.83, 2.53], [8.29, 9.7, 1.41], [8.35, 5.98, 10.16], [6.39, 7.27, 8.05], [1.24, 6.31, 11.02], [8.19, 8.49, 9.74], [6.03, 9.84, 8.66], [3.32, 3.7, 5.24], [8.77, 3.56, 9.1], [7.53, 10.03, 4.27], [6.8, 4.78, 7.7], [1.74, 6.85, 8.19], [6.25, 4.01, 4.98], [2.1, 1.81, 7.45], [6.26, 0.26, 2.0], [10.12, 5.81, 1.58], [9.05, 4.62, 6.2], [1.77, 8.49, 6.02], [2.41, 1.32, 4.45], [3.19, 0.55, 1.81], [8.87, 7.78, 3.49], [10.31, 9.49, 4.95], [10.75, 5.16, 4.03], [8.15, 5.0, 3.37], [1.9, 8.63, 1.46], [5.46, 8.64, 5.82], [10.7, 8.92, 7.9], [11.08, 4.72, 8.15], [0.59, 7.73, 3.57], [7.55, 2.31, 6.7], [3.87, 8.42, 8.15], [4.7, 10.66, 4.15], [0.68, 0.01, 6.27], [10.22, 2.04, 7.37], [6.0, 6.67, 3.86], [5.81, 4.76, 1.9], [10.27, 8.14, 0.63], [9.89, 3.01, 1.91], [7.65, 2.03, 0.33], [3.78, 2.7, 9.37], [4.78, 1.51, 6.09]]}}, "density": {"method": "The volume that VASP's r²SCAN gave after the learned potential's quench.", "known_error": "Against 31 measured amorphous metals it was 3% high on average, and its root-mean-square error in a change was 9%.", "g_per_cm3": 16.0}}